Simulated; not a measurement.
{"formula": "AcBS3", "space_group": "Pna2_1", "property": "refractive index and optical absorption", "method": {"name": "r²SCAN by independent particles, moved to HSE06's gap, without excitons, local fields, phonons or spin–orbit coupling", "program": "dft", "known_error": "In our tests on 54 crystals with direct gaps over 1.2 eV, it missed the refractive index measured below the gap by 3% on average, while Abbe numbers were about a quarter too high, and absorption near the edge was often only half the measured."}, "notes": ["Local fields, which are strong in a molecule or a molecular ion, would lower the index most along its bonds, and can halve the birefringence.", "The onsets share the error of HSE06's gap. In our tests on 150 semiconductors to which it gave 1 to 4 eV, HSE06 missed the measured gap by 0.3 eV on average, and was up to about 1 eV too narrow in ionic ones.", "Coordinates of k are in the reciprocal axes of the conventional cell.", "The remaining notes are on the crystal's structure and ground state.", "The gap in r²SCAN is typically 20 to 30% too narrow, by our tests."], "structure": {"cell": {"a": 7.966, "b": 6.203, "c": 9.286}, "sites": [["Ac", "4a", 0.1115, 0.0692, 0], ["B", "4a", 0.149, 0.5878, 0.1726], ["S", "4a", 0.0103, 0.5812, 0.0186], ["S", "4a", 0.1718, 0.8249, 0.2876], ["S", "4a", 0.2064, 0.864, 0.7056]], "relaxed_in": "r²SCAN", "starting_structure": "a guess, made by putting other elements into another crystal's structure, and relaxing or resizing it with learned potentials"}, "values": {"refractive_index_at_long_wavelengths": 2.3, "electronic_permittivity": 5.28, "refractive_index_at_589_nm": 2.39, "refractive_index_at_589_nm_by_polarisation": {"along a": 2.33, "along b": 2.43, "along c": 2.42}, "birefringence_at_long_wavelengths": 0.093, "birefringence_at_589_nm": 0.101, "abbe_number": 19, "onset_of_direct_absorption_at_1_per_μm_eV": 3.79, "onset_above_band_gap_eV": 0.05, "onset_of_direct_absorption_at_10_per_μm_eV": 4.17, "direct_absorption_at_589_nm_per_μm": 0, "efficiency_of_an_ideal_solar_cell_0.5_μm_thick_by_direct_absorption_percent": 0.3}, "ground_state": {"method": "r²SCAN", "program": "dft", "energy_above_hull_meV_per_atom": 0, "magnetic_order": "none"}, "notes_on_the_results": {"notes": ["Every transition is moved up by 0.62 eV, which makes the least direct gap 3.78 eV, as in HSE06. The band gap in HSE06 is 3.74 eV, and without phonons nothing is absorbed between the two.", "The transition across r²SCAN's least direct gap, at the zone-boundary point k = (0, 0.5, 0.5), is weak: its Kane energy 2|p|²/m is 0.49 eV, as a mean over polarisations (0.31 along a, 0.30 along b and 0.84 along c). Several states lie at each end, and the Kane energy is summed over those at one end. The first transition at that point whose mean Kane energy is 1 eV or more lies 0.90 eV higher.", "The polarisations' onsets lie close together: their spread, from where one reaches 1 per μm to where all do, is 0.03 eV.", "Up to 11 eV, the mean ε₂, smoothed by 0.1 eV, has a peak of 7.8 at 7.5 eV."]}, "run_times": {"this_property": ["HSE06 single point with band energies (20 atoms, 12 k-points, bands at 10 k-points): 28 s on 32 vCPUs (Intel Xeon).", "r²SCAN single point with independent-particle optics, 2 runs (20 atoms, 54 k-points): 65 s (1 k-point for the optics, 87 empty bands) and 20 min (134 empty bands, k·p interpolation between the k-points) on 4 vCPUs (Intel Xeon).", "Together these used 99 vCPU-minutes."]}}